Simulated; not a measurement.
{"formula": "BaSrCdSb2", "space_group": "Cmc2_1", "property": "Bader charges", "method": {"name": "r²SCAN+rVV10, with Bader's analysis of the density", "program": "our DFT code", "known_error": "In our tests on over 100 crystals, our DFT code's and VASP's mean charges of an element differed by 0.01 e in the median, and by about 0.3 e at most, in perchlorates, where our DFT code's match a calculation with all the electrons."}, "notes": ["Sites are numbered by element in the order of the structure's list, and are given only where an element's atoms differ by 0.05 e or more.", "A Bader charge is not an oxidation state: in a salt it's usually smaller, and in an alloy it also counts how the atoms share the space.", "Our own script averages the atoms' charges, and gives any maximum of the density on a bond between two like atoms of a non-metal or metalloid to those atoms.", "The values leave out spin–orbit coupling.", "The remaining notes are on the crystal's structure and ground state.", "Without spin–orbit coupling, a narrow gap in r²SCAN+rVV10 of a compound of Sb, Te, Hg or Tl can be too wide as well as too narrow.", "With spin–orbit coupling a gap in r²SCAN+rVV10 is usually too narrow, so it needn't be nearer the real one than the gap without."], "values": {"mean_charges_e": {"Ba": 1.33, "Sr": 1.38, "Cd": 0.12, "Sb": -1.41}, "charges_of_unlike_sites_e": {"Sb1": -1.35, "Sb2": -1.48}, "mean_basin_volumes_Å3": {"Ba": 31.5, "Sr": 20.4, "Cd": 25.8, "Sb": 48.7}}, "structure": {"cell": {"a": 4.838, "b": 18.601, "c": 7.778}, "sites": [["Ba", "4a", 0, 0.2018, 0], ["Sr", "4a", 0, 0.023, 0.3094], ["Cd", "4a", 0, 0.4074, 0.1481], ["Sb", "4a", 0, 0.1669, 0.5499], ["Sb", "4a", 0, 0.4379, 0.5252]], "relaxed_in": "r²SCAN+rVV10", "starting_structure": "a calculated one, made by putting other elements into a structure from the Materials Project or the Crystallography Open Database and relaxing it with the learned potential PET-OMat"}, "ground_state": {"method": "r²SCAN+rVV10", "program": "our DFT code", "energy_above_hull_meV_per_atom": 0, "magnetic_order": "none"}, "run_times": {"this_property": ["Our DFT code, r²SCAN+rVV10 single point with Bader charges (10 atoms, 144 k-points): 69 s on 4 vCPUs (Intel Xeon)."]}}